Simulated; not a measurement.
{"formula": "InAl3Sb4", "space_group": "P-43m", "property": "self-trapping of a carrier as a small polaron", "of": {"carrier": "hole"}, "method": {"name": "r²SCAN+rVV10 supercell at one k-point, searched from several distortions in PBEsol, with the carrier's self-interaction avoided by taking its energy from an orbital of the distorted, neutral cell and its forces from a run with a twentieth of it", "program": "VASP 6.6.1, with our DFT code for the permittivities", "known_error": "In 34 cases in oxides and halides, of which only three were free holes, it agreed with measurement on whether a carrier traps itself."}, "notes": ["A starting distortion around a single atom was calculated for Sb and In, and for no other element.", "The values leave out spin–orbit coupling.", "The remaining notes are on the crystal's structure and ground state.", "Without spin–orbit coupling, a narrow gap in r²SCAN+rVV10 of a compound of Sb, Te, Hg or Tl can be too wide as well as too narrow.", "With spin–orbit coupling a gap in r²SCAN+rVV10 is usually too narrow, so it needn't be nearer the real one than the gap without."], "structure": {"cell": {"a": 6.245}, "sites": [["In", "1a", 0, 0, 0], ["Al", "3c", 0, 0.5, 0.5], ["Sb", "4e", 0.2582, 0.2582, 0.2582]], "relaxed_in": "r²SCAN+rVV10", "starting_structure": "an ordered model of a disordered alloy, made by putting other elements into a structure from the Materials Project or the Crystallography Open Database and relaxing it with the learned potential PET-OMat"}, "values": {"trapping_energy_eV": 0.0}, "ground_state": {"method": "r²SCAN+rVV10", "program": "our DFT code", "energy_above_hull_meV_per_atom": 6, "magnetic_order": "none"}, "notes_on_the_results": {"notes": ["The supercell has 48 atoms, and its images lie 10.8 Å apart. In that cell, at one mean-value k-point, away from Γ, VASP relaxed two starting distortions with PBEsol, in which none bound the hole, and then the likeliest of them with r²SCAN+rVV10. In r²SCAN+rVV10, at that k-point, the undistorted cell's highest filled orbital is 78% on Sb, 13% on In and 9% on Al, counting only what lies within spheres about the atoms.", "No self-trapped hole was found. From the likeliest starting structure it spread too far to count as localised in both functionals, even when the forces that it exerts on the atoms were artificially increased. So the trapping energy is given as 0. A large polaron, wider than the cell, isn't ruled out."]}, "run_times": {"this_property": ["Our DFT code, r²SCAN single point, 2 runs (8 atoms): 6 s (54 k-points) and 9 s (256 k-points) on 4 vCPUs (AMD EPYC).", "Our DFT code, r²SCAN single point with band energies, 2 runs (8 atoms, 54 k-points): 7 s (bands at 19 k-points) and 7 s (bands at 2 k-points) on 4 vCPUs (AMD EPYC).", "Our DFT code, r²SCAN DFPT Γ-point phonons, permittivity and Born charges with their ground state (8 atoms, 5×5×5 k-mesh, 7×7×7 k-mesh for the density and further k-points of its own for the field's response): 38 s on 16 vCPUs (AMD EPYC)."]}}